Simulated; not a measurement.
{"formula": "SrGa2O4", "space_group": "P2_1", "property": "point defect", "of": {"defect": "O vacancy", "site": ["O", "2a", 0.4293, 0.1685, 0.2643]}, "method": {"name": "DD-RSH-CAM supercell at one k-point, with the atoms held where r²SCAN left them after a search in PBEsol, and corrected for its size", "program": "VASP 6.6.1, with our DFT code for the band gap and the permittivities, and pydefect 0.10.1 for the correction", "known_error": "Seven anion vacancies' levels were 0.2 eV from measured ones on average."}, "notes": ["Only the nearest neighbours are listed, so longer bonds may be left out.", "In our tests on nine oxides of Zn, Cd or main-group metals, DD-RSH-CAM's gap was always wider than the measured one, by 0.7 eV on average. So this gap may be too wide, and levels may lie nearer one edge or both than is given.", "The remaining notes are on the crystal's structure and ground state.", "The gap in r²SCAN is typically 20 to 30% too narrow, by our tests."], "caution": "Some of these results are doubtful; see the notes after them.", "structure": {"cell": {"a": 5.316, "b": 8.984, "c": 8.496, "beta": 93.77}, "sites": [["Sr", "2a", 0.1964, 0, 0.0361], ["Sr", "2a", 0.2459, 0.008, 0.49], ["Ga", "2a", 0.1927, 0.6756, 0.3242], ["Ga", "2a", 0.2239, 0.6726, 0.7159], ["Ga", "2a", 0.2694, 0.3449, 0.2024], ["Ga", "2a", 0.2942, 0.333, 0.8094], ["O", "2a", 0.0627, 0.7931, 0.852], ["O", "2a", 0.0894, 0.4841, 0.7298], ["O", "2a", 0.0961, 0.7361, 0.5201], ["O", "2a", 0.1165, 0.1568, 0.7898], ["O", "2a", 0.3419, 0.4925, 0.3469], ["O", "2a", 0.3694, 0.4075, 0.0103], ["O", "2a", 0.3944, 0.8293, 0.2699], ["O", "2a", 0.4293, 0.1685, 0.2643]], "relaxed_in": "r²SCAN", "starting_structure": "a guess, made by putting other elements into another crystal's structure, and relaxing or resizing it with learned potentials"}, "values": {"host_band_gap_eV": 6.79, "stable_charges": [2, 0], "further_charges_may_be_stable": true, "transition_levels": [{"charges": "+2/0", "above_valence_band_eV": 3.84, "below_conduction_band_eV": 2.95}]}, "ground_state": {"method": "r²SCAN", "program": "our DFT code", "energy_above_hull_meV_per_atom": 7, "magnetic_order": "none"}, "notes_on_the_results": {"notes": ["Charges from +2 to 0 were calculated, in a supercell of 56 atoms whose images lie 9.7 Å apart. There, at one mean-value k-point, away from Γ, VASP relaxed ten defect structures with PBEsol, and then, with r²SCAN, the best at each charge that the defect held. A relaxation stops, often at its first step in the second functional, once it is predicted to gain under 4 meV more in the first or 8 meV in the second, and that gain is counted. One that runs out of steps may have up to 50 meV left. The size correction (after Kumagai and Oba) uses a static permittivity of 7.8 to 11.1 by axis. Of three sites it is on the one that is lowest at a charge of +2, by 0.33 and 0.54 eV in PBEsol. Its other charges were started only there, and on another site its levels may differ. Of the eight sites that O has, only three were calculated.", "VASP then ran DD-RSH-CAM on three of the defect's structures and on the perfect cell, with the atoms held. Those are the states that were stable in r²SCAN or might become so, and the hybrid hasn't tested any other charge. The valence-band top is the perfect cell's highest level, moved by r²SCAN's step from its k-point to the true top, and the gap of 6.8 eV is DD-RSH-CAM's by our DFT code. DD-RSH-CAM's share of exact exchange falls from 100% at short range to 32% at long range, which is the inverse of the crystal's electronic permittivity, and is half way between at 0.4 Å.", "As the Fermi level rises through the gap, the defect's charge goes from +2 to 0. (+2/0) lies 3.84 eV above the valence-band top and 2.95 eV below the conduction-band bottom. It takes more than one electron at once (negative U), and there the charge +1 lies 0.44 eV higher. No negative state was found to be stable in the gap.", "Counting from the valence-band top, the study from r²SCAN's energies, in HSE06's gap of 4.8 eV, has (+2/0) at 2.30 eV. That puts (+2/0) 2.51 eV below HSE06's conduction-band bottom.", "At a charge of +2, one O atom nearby moves 1.8 Å, to lie between two empty sites, and then has 3 Ga at 1.89 to 2.09 Å and 1 Sr at 2.63 Å, while one other O atom moves 1.7 Å towards the site. At a charge of 0, its 2 nearest Ga (at first 1.85 Å away) move about 0.2 Å inwards.", "At a charge of 0, DD-RSH-CAM leaves a force of 0.9 eV/Å, net of any in the perfect cell, on an atom, so that state might gain up to some tenths of an eV by relaxing.", "No run was made at a negative charge, since the search stops where PBEsol shows no level of the defect's own for more electrons, so such a state isn't ruled out.", "The remaining notes are on the crystal's structure and ground state.", "The crystal lies 7 meV per atom above another structure of this formula, one from the Materials Project in space group P2_1/c."]}, "run_times": {"this_property": ["Our DFT code, r²SCAN DFPT permittivity and Born charges with their ground state (28 atoms, 24 k-points, further k-points of its own for the field's response): 62 s on 16 vCPUs (Intel Xeon).", "Our DFT code, RPA@r²SCAN dielectric matrix at one q-point with its ground state (28 atoms, 2 k-points, 1,689 empty bands, 150 eV screening cutoff): 92 s on 16 vCPUs (Intel Xeon).", "Our DFT code, DD-RSH-CAM single point (28 atoms, 16 k-points): 4.0 min on 16 vCPUs (Intel Xeon).", "Our DFT code, r²SCAN single point (28 atoms, 24 k-points): 35 s on 4 vCPUs (Intel Xeon).", "Our DFT code, HSE06 single point (28 atoms, 16 k-points): 3.2 min on 16 vCPUs (Intel Xeon).", "Our DFT code, r²SCAN single point with band energies (28 atoms, 54 k-points, bands at 4 k-points): 11 s on 16 vCPUs (AMD EPYC).", "Our DFT code, r²SCAN DFPT Γ-point phonons, permittivity and Born charges with their ground state (28 atoms, 24 k-points, further k-points of its own for the field's response): 6.7 min on 16 vCPUs (Intel Xeon).", "pydefect, finite-size charge corrections, 10 runs: 2 to 3 s each on 4 vCPUs, summing to 23 s.", "Its runs, timed or not, include those on the perfect crystal, and the semilocal search for the defect's structures."]}}